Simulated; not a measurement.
{"formula": "MnPd5Al", "space_group": "P4/mmm", "property": "altermagnetism and spin splitting", "method": {"name": "r²SCAN", "program": "dft", "known_error": "Its classing of a given order agreed with a second analysis for all 137 antiferromagnets in our tests, so it is as sure as the calculated order and structure."}, "notes": ["The remaining notes are on the crystal's structure and ground state.", "r²SCAN can give a metal moments that are too large, or that the real one lacks, and can choose the wrong order."], "structure": {"cell": {"a": 3.99, "c": 6.785}, "sites": [["Mn", "1a", 0, 0, 0], ["Pd", "1c", 0.5, 0.5, 0], ["Pd", "4i", 0, 0.5, 0.2819], ["Al", "1d", 0.5, 0.5, 0.5]], "relaxed_in": "r²SCAN", "starting_structure": "a calculated one from the Alexandria database"}, "values": {"is_altermagnet": false, "largest_spin_moment_within_a_sphere_μB": 4.18}, "ground_state": {"method": "r²SCAN", "program": "dft", "energy_above_hull_meV_per_atom": 88, "magnetic_order": "antiferromagnetic"}, "notes_on_the_results": {"notes": ["In the calculated order, spins are parallel out to 5.64 Å, and opposed in all of the Mn–Mn pairs at 6.78 Å and in all at 7.87 Å. The real crystal's pattern can be another.", "It isn't an altermagnet, since a translation takes one spin's atoms to the other's, which makes the two spins' bands the same at every k-point. None of the orders that were searched is one."]}}